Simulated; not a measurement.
{"film": "amorphous In–Ga–Zn oxide (In:Ga:Zn = 10:1:1)", "defect": "one added H", "method": "Plane-wave PAW DFT in VASP 6.6.1, with the potentials In_d, Ga_d_GW, Zn, O and H, at 450 eV, in a periodic amorphous cell of about 72 metal atoms, made self-consistent at the one k-point (¼, ¼, ¼). Each run begins with a rough one in PBEsol, which in a charged cell gives a BRMIX warning, as it starts from neutral atoms. Every run is a single point at a structure that r²SCAN relaxed in our DFT code, in a cell that a learned potential had quenched. A defect's structure is a minimum from a search about one site. It needn't be the lowest there, nor its charge the stable one. The cell has one defect for about 100 O, and a uniform background cancels any charge. Its O are matched to the perfect film's by the least movement, which also names any vacant site, and a distance from the defect is from the nearest of that site and its H. r²SCAN and LAK are meta-GGAs, and HSE06 is a screened hybrid. A quadrupole coupling, as NMR sees it, is C_Q = eQV_zz/h, where V_zz is the largest principal value in size of the electric field gradient at the nucleus, with the atoms at rest and no spin. η is that tensor's asymmetry, from 0 to 1, and near 1 the sign of C_Q means little. Q is 2.85783 for ²H, −25.58 for ¹⁷O, 772 for ¹¹⁵In, 107 for ⁷¹Ga and 122 for ⁶⁷Zn, in mb (Pyykkö, Mol. Phys. 116, 1328, 2018), the last good to 8%. The cores are frozen, so their polarisation is left out. The atoms described are any H, any hydroxyl's O, the nearest metal to any H on metal and, where electrons are trapped, the nearby metal or pair of metals whose spheres gain most s electrons in r²SCAN. Beside an H, those must also match the metals that hold the electrons in our DFT code. If that leaves no O or no metal, the most changed one is added, which is that within 4 Å whose 1s level the defect moves most, up or down. In, Ga and Zn count as bonded to O within 2.65, 2.35 and 2.5 Å, and to H within 2.45, 2.2 and 2.25, and H to O within 1.3.", "film's_making": "The film is modelled by 7 cubic, periodic and stoichiometric cells of 177 atoms, with no surface and no hydrogen of their own. A learned potential cooled each from a melt, at 30 K/ps from 1,900 to 700 K, at no pressure. Most compositions were cooled more slowly, but those like this one then tend to crystallise. 1 more of this film's cells was dropped for beginning to crystallise. r²SCAN relaxed the cells to zero pressure, though a cube keeps a shear stress of about 1 GPa, and aged them: it put a vacancy (neutral, and +2) or a proton at each O, or a hydride beside each metal atom, relaxed, undid that and relaxed again, and kept any form that was over 0.04 eV lower with no O–O or metal–metal bond. A wider search can still find lower ones. A sputtered or ALD film isn't made so, and its structure may differ.", "known_errors": "Against PySCF's r²SCAN with all electrons in 11 small molecules, the gradients at In, Ga and Zn were on average 10 to 12% too small with the usual potentials, and 2 to 4% with semicore ones, which free the next s and p shells. With either they were about 4% too small at O, and 3% too large at H. In four cells of amorphous InGaZnO₄, semicore potentials raised In's by 10%, Ga's by 9% and Zn's by 4%. No value here is corrected for that. In five defects' cells with the usual potentials, a cutoff of 600 eV or four k-points moved an element's in r²SCAN by under 1% on average. No larger cell was tried, and no second code has repeated a film.", "lab_check": "Against seven measured couplings of Zn, Ga and O in crystalline oxides and hydroxides, r²SCAN's median miss was 20%, which misses our bar of 15%, LAK's 20% and HSE06's 18%. r²SCAN's were 20 to 26% too small at three Ga, 43% at the one Zn, and up to 17% too large at three O. With semicore potentials, which we tried afterwards, its median miss was 18%. We found none at In or H, or in a film.", "series": "Quadrupole couplings: added H atoms in amorphous In–Ga–Zn oxide (In:Ga:Zn = 10:1:1)", "cell": {"name": "cell 7, site 121", "atoms_with_no_defect": "In60 Ga6 Zn6 O105", "side_Å": 13.43, "film's_density_g/cm³": 6.57}, "charge": "−1", "hydrogen_is": "H on metal", "atoms_within_4_Å_of_the_defect_or_described_below,_by_their_numbers_in_this_cell,_xyz_in_Å": "H 177: 0.00 0.00 0.00; In 49: -0.65 1.31 -0.98; In 27: 2.50 -0.04 -1.18; O 147: 1.09 0.97 -2.38; O 102: -2.05 -1.18 1.63; Zn 71: 1.42 1.52 1.98; O 157: 2.42 1.56 0.29; O 103: -0.08 0.84 2.88; O 126: -1.69 -2.01 -1.65; O 121: -2.74 1.48 -0.35; Ga 61: -0.77 -0.87 2.96; In 25: 0.17 -2.95 -1.25; O 158: -0.01 3.26 -0.75; O 143: 0.78 -1.86 2.71; O 98: 1.90 -1.97 -2.02; O 83: -1.72 1.10 -2.84; O 141: 3.34 -1.22 0.30; In 41: -3.39 0.36 1.32; O 112: -0.93 -3.66 0.51; In 45: -2.77 -2.67 0.24; Zn 67: -0.13 0.41 -3.93; In 48: -3.48 0.17 -1.91", "about_this_form": ["This form came from a search for H on metal, which usually isn't the lowest at this charge: in r²SCAN a hydroxyl beside a metal–metal bond is often lower.", "The film doesn't go back once this defect is undone, so its changes include a lasting rearrangement."], "nuclei": [{"nucleus": "²H of atom 177", "is": "an H on metal", "neighbours_(and_how_many_O_each_metal_has)": "In at 1.76 Å (4 O); nearest O at 2.79 and 2.87 Å", "C_Q_MHz": {"r²SCAN": 0.052, "LAK": 0.054, "HSE06": 0.053}, "η": {"r²SCAN": 0.06, "LAK": 0.06, "HSE06": 0.05}}, {"nucleus": "¹⁷O of atom 103", "is": "the most changed O within 4 Å", "neighbours_(and_how_many_O_each_metal_has)": "Ga at 1.84 Å (4 O), Zn at 1.87 Å (4 O), In at 2.12 Å (5 O)", "from_the_defect_Å": 3.0, "in_the_perfect_film": "Ga at 1.87 Å (4 O), Zn at 1.89 Å (4 O), In at 2.24 Å (5 O), In at 2.55 Å (5 O)", "moved_from_there_Å": 0.92, "in_the_perfect_film_in_r²SCAN": {"C_Q_MHz": -1.62, "η": 0.33}, "C_Q_MHz": {"r²SCAN": 4.69, "LAK": 4.27, "HSE06": 4.93}, "η": {"r²SCAN": 0.29, "LAK": 0.29, "HSE06": 0.28}}, {"nucleus": "¹¹⁵In of atom 49", "is": "the nearest metal to an H on metal", "neighbours": "O at 2.06, 2.16, 2.19 and 2.25 Å; H at 1.76 Å; nearest metal Zn at 3.12 Å", "from_the_defect_Å": 1.76, "in_the_perfect_film": "O at 2.04, 2.05, 2.07, 2.28 and 2.55 Å; nearest metal In at 3.14 Å", "moved_from_there_Å": 0.52, "in_the_perfect_film_in_r²SCAN": {"C_Q_MHz": 304, "η": 0.51}, "C_Q_MHz": {"r²SCAN": -278, "LAK": -273, "HSE06": -290}, "η": {"r²SCAN": 0.46, "LAK": 0.46, "HSE06": 0.47}}], "other_atoms_within_4_Å": {"columns": "the atom (and its neighbours), its distance from the defect in Å, C_Q in MHz in the perfect film in r²SCAN, the same here in r²SCAN, LAK and HSE06, and η here in r²SCAN", "rows": ["In 27 (5 O) 2.76 -141 246 244 258 0.81", "O 147 (In3Zn, was In3) 2.79 5.72 2.63 2.37 2.81 0.68", "O 102 (In2Ga) 2.87 5.01 5.73 5.32 6.00 0.38", "Zn 71 (4 O) 2.88 30.3 -26.8 -27.0 -28.3 0.67", "O 157 (In3Zn) 2.89 1.27 1.23 1.21 1.19 0.72", "O 126 (In2Ga, was In3Ga) 3.10 3.40 3.85 3.59 4.04 0.56", "O 121 (In4) 3.13 -3.19 -1.74 -1.68 -1.78 0.24", "Ga 61 (4 O) 3.18 -10.7 -10.3 -10.2 -10.6 0.80", "In 25 (5 O, was 6 O) 3.21 -131 229 227 243 0.77", "O 158 (In3) 3.34 5.58 5.19 4.76 5.48 0.12", "O 143 (In2Ga) 3.38 5.13 4.93 4.65 5.11 0.64", "O 98 (In4) 3.40 -2.42 -2.82 -2.67 -2.95 0.61", "O 83 (In3Zn) 3.50 2.41 2.51 2.39 2.63 0.61", "O 141 (In3) 3.57 5.07 -4.75 -4.35 5.03 0.98", "In 41 (5 O, was 6 O) 3.66 -235 -213 -211 -230 0.69", "O 112 (In4) 3.81 2.18 1.82 1.66 1.95 0.58", "In 45 (6 O) 3.86 211 -214 -212 -224 0.96", "Zn 67 (4 O) 3.95 26.3 21.4 22.0 22.0 0.88", "In 48 (5 O, was 6 O) 3.97 139 -161 -159 -170 0.86"]}, "run_times": ["r²SCAN ground state, with core levels and field gradients, in VASP, 2 runs (177 to 178 atoms): 688 to 959 s each on 16 vCPUs (AMD EPYC).", "LAK ground state, with core levels and field gradients, in VASP (178 atoms): 1,043 s on 16 vCPUs (AMD EPYC).", "HSE06 ground state, with core levels and field gradients, in VASP (178 atoms): 3,423 s on 16 vCPUs (AMD EPYC)."]}